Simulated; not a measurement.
{"material": "amorphous Ge₃₅Se₆₅", "family": "selector and phase-change alloys", "design": {"base": "Se", "second": "Ge", "second_percent": 35, "third": null, "third_percent": 0, "fourth": null, "fourth_percent": 0}, "nominal_atomic_percent": {"Ge": 35.0, "Se": 65.0}, "method": "One cell of this glass, which learned potentials quenched from the melt and DFT then relaxed. One cell's values scatter about the glass's. The melts were cooled under a load, which was chosen to bring six trial glasses near their measured densities. So fast a quench leaves more disorder than a real glass has, and the composition may really crystallise or unmix. VASP then calculated the cells in r²SCAN+rVV10 at one k-point, without spin. A cell counts as relaxed if no force is over 0.15 eV/Å. A learned potential proposes how the ions follow a strain or a field, and directions in which it slides are pinned. That can leave one cell's modulus a fifth too high. The moduli are Voigt's averages, an upper bound. Neighbours are counted within 0.4 Å of the sum of their covalent radii but not across four-membered rings, and their means are over the atoms. The mean bond length averages each kind of bond's median. The formation energy is from the elements' crystals and molecules, whose runs had their own cutoff and k-meshes, with no correction. The electrons' responses are plain r²SCAN's. The spectrum is of independent electrons on a finer mesh, with the empty bands raised by HSE06's shift. Tauc's line is fitted where α is 100,000 to 400,000 per cm. The index is at 1550 nm, from that spectrum alone. The index leaves out the defects' absorption, below the Tauc gap or under 0.25 eV in r²SCAN. A nearly gapless cell's index can be a fifth from the others'.", "check_against_measurements": {"summary": "Against measurements on chalcogenide films and glasses, this method's mean error, and its root-mean-square error in a change, were: density 3% low and 4% (32 cases, and 1 with no value); Young's modulus 14% low and 20% (32 cases); index 7% high and 11% (18 cases); dielectric constant κ 4% high and 24% (8 cases, and 2 with no value); Tauc gap 22% low and 29% (27 cases). Over amorphous materials of all sorts, they were 1% high and 2% for 50 bond lengths, and 1% high and 13% for 53 coordination numbers. Between like materials the Tauc gap did no better than predicting no change. There were too few cases to judge dielectric constant κ. No formation energy or thermal conductivity was compared.", "properties": {"density": {"bar": "met", "least_change_taken_as_resolved": "10%"}, "Young's modulus": {"bar": "missed, with an error in a change of 20%, against a bar of 13% and 44% for predicting no change", "least_change_taken_as_resolved": "22%"}, "refractive index": {"bar": "missed, with an error in a change of 11%, against a bar of 3.5% and 22% for predicting no change", "least_change_taken_as_resolved": "13%"}, "mean bond length": {"bar": "missed, with an error in a change of 2.7% among films, against a bar of 2% and 22% for predicting no change", "least_change_taken_as_resolved": "4%"}, "mean coordination number": {"bar": "missed, with an error in a change of 13% (15% among films), against a bar of 10% and 69% for predicting no change", "least_change_taken_as_resolved": "17%"}}, "failed": {"Tauc gap, between like materials": "an error in a change of 29%, against a bar of 9% and 24% for predicting no change"}}, "atoms_in_the_cell": {"Ge": 35, "Se": 65}, "density_g_per_cm3": 4.288, "youngs_modulus_gpa": 16.949, "mean_coordination": 2.68, "mean_bond_length_angstrom": 2.381, "formation_energy_ev_per_atom": -0.198, "static_dielectric_constant": 9.364, "refractive_index": 2.577, "tauc_gap_ev": 1.186, "bulk_modulus_gpa": 13.1, "shear_modulus_gpa": 6.598, "electronic_dielectric_constant": 6.38, "hse06_gap_between_levels_at_gamma_ev": 1.312, "failures": [], "structure_from_the_learned_potential": {"cubic_cell_side_angstrom": 14.388, "positions_angstrom": {"Ge": [[10.848, 11.252, 2.513], [2.676, 7.672, 2.603], [12.771, 14.081, 9.372], [5.076, 0.322, 7.371], [0.009, 10.167, 2.213], [1.989, 13.368, 5.959], [12.304, 5.266, 12.676], [7.766, 1.18, 12.678], [2.242, 9.242, 10.472], [2.849, 12.165, 12.788], [1.013, 2.444, 5.028], [7.952, 7.756, 11.325], [4.437, 6.898, 10.917], [11.033, 2.502, 10.714], [10.973, 2.357, 0.024], [10.348, 5.619, 5.858], [0.611, 0.094, 12.664], [10.351, 12.783, 8.099], [5.064, 2.415, 0.536], [7.786, 8.033, 0.491], [1.416, 5.763, 11.424], [7.444, 7.328, 7.249], [9.594, 7.662, 2.941], [14.263, 5.271, 5.811], [7.929, 0.016, 5.25], [7.877, 11.034, 12.653], [7.231, 11.219, 6.66], [1.448, 11.887, 1.106], [13.313, 8.045, 10.322], [10.332, 8.595, 11.518], [1.43, 9.55, 5.354], [7.536, 14.119, 9.475], [3.19, 0.255, 2.81], [10.512, 14.316, 2.65], [4.132, 5.085, 1.744]], "Se": [[11.038, 4.727, 0.221], [3.111, 0.043, 12.443], [2.169, 7.838, 12.428], [2.766, 0.438, 7.662], [6.775, 5.377, 6.039], [1.15, 14.189, 1.682], [6.047, 9.131, 6.526], [3.635, 11.239, 0.469], [12.273, 1.983, 8.793], [0.143, 4.566, 13.075], [3.598, 12.863, 4.312], [8.661, 4.101, 6.627], [5.139, 0.228, 1.459], [14.378, 6.112, 9.566], [3.256, 9.61, 3.795], [3.078, 5.665, 3.787], [3.145, 2.316, 3.985], [12.221, 1.292, 1.717], [10.824, 5.708, 3.543], [6.868, 9.806, 10.877], [10.252, 10.717, 12.585], [10.12, 9.654, 4.112], [9.088, 1.448, 3.765], [8.711, 1.687, 0.382], [11.226, 8.487, 9.324], [3.612, 11.13, 10.829], [3.408, 8.035, 8.887], [11.013, 4.882, 10.746], [12.266, 5.239, 7.17], [0.056, 10.057, 10.016], [9.133, 0.335, 7.327], [0.471, 7.889, 1.715], [7.228, 7.377, 2.695], [7.297, 6.36, 9.505], [6.89, 13.266, 12.464], [5.738, 2.385, 12.639], [3.297, 4.632, 10.737], [9.394, 12.717, 1.292], [5.841, 1.515, 9.208], [10.761, 13.254, 10.38], [1.33, 3.766, 6.978], [7.603, 12.174, 4.517], [13.89, 3.912, 3.868], [5.935, 1.252, 5.375], [6.241, 4.014, 1.855], [11.649, 12.858, 4.086], [9.197, 10.751, 7.882], [0.488, 11.842, 13.252], [2.968, 3.497, 0.388], [0.054, 0.266, 5.288], [13.852, 10.489, 4.466], [5.716, 12.459, 8.039], [1.858, 11.217, 7.069], [9.635, 7.783, 6.517], [10.148, 8.031, 0.675], [12.448, 7.734, 12.673], [4.197, 7.285, 0.816], [12.584, 12.72, 7.404], [1.278, 7.304, 6.267], [6.976, 10.266, 0.334], [0.52, 13.841, 10.219], [12.047, 1.429, 12.539], [12.467, 10.582, 0.916], [7.139, 6.496, 13.175], [8.649, 2.117, 10.644]]}}, "structure_relaxed_by_dft": {"cubic_cell_side_angstrom": 14.377, "positions_angstrom": {"Ge": [[10.702, 11.314, 2.417], [2.543, 7.691, 2.561], [12.788, 14.066, 9.467], [5.16, 0.134, 7.724], [14.255, 10.208, 2.208], [1.993, 13.376, 6.075], [12.672, 5.215, 12.655], [8.278, 1.357, 13.342], [2.321, 9.3, 10.449], [2.879, 12.195, 12.88], [0.965, 2.437, 5.059], [7.967, 7.537, 11.096], [4.585, 6.939, 10.586], [10.955, 2.355, 10.922], [11.173, 2.762, 0.271], [10.274, 5.597, 5.735], [0.629, 0.201, 12.762], [10.358, 12.867, 8.047], [5.098, 2.356, 0.672], [7.714, 7.987, 0.268], [1.649, 5.707, 11.036], [7.381, 7.248, 7.082], [9.511, 7.642, 2.76], [14.144, 5.302, 5.748], [7.879, 0.021, 5.288], [7.74, 10.867, 12.313], [7.208, 11.204, 6.665], [1.414, 11.893, 1.215], [13.405, 8.051, 10.237], [10.342, 8.398, 11.349], [1.279, 9.595, 5.337], [7.662, 14.054, 10.017], [3.196, 0.25, 2.942], [10.246, 14.365, 2.583], [3.987, 5.023, 1.815]], "Se": [[12.46, 4.744, 0.575], [3.14, 0.097, 12.569], [2.279, 7.712, 12.247], [2.809, 0.355, 7.827], [6.729, 5.37, 5.754], [1.12, 14.182, 1.855], [6.044, 9.097, 6.429], [3.593, 11.223, 0.586], [12.298, 2.003, 9.001], [0.53, 4.421, 12.666], [3.636, 12.881, 4.469], [8.556, 4.067, 6.414], [5.141, 0.172, 1.613], [14.377, 6.105, 9.383], [3.08, 9.662, 3.739], [2.873, 5.708, 3.807], [3.123, 2.319, 4.102], [12.083, 1.327, 1.933], [10.722, 5.689, 3.418], [6.933, 9.567, 10.495], [10.127, 10.514, 12.406], [10.002, 9.643, 3.956], [8.595, 1.4, 3.495], [8.98, 3.433, 0.183], [11.348, 8.445, 9.192], [3.743, 11.106, 10.974], [3.403, 8.235, 8.693], [10.941, 4.759, 11.138], [12.153, 5.153, 7.093], [0.12, 10.104, 10.066], [9.347, 0.438, 7.131], [0.348, 7.937, 1.654], [7.136, 7.424, 2.493], [7.25, 6.124, 9.297], [6.85, 13.015, 12.245], [6.041, 2.387, 12.932], [3.557, 4.66, 10.263], [9.282, 12.746, 1.109], [5.638, 1.124, 9.771], [10.719, 13.243, 10.384], [1.277, 3.877, 6.946], [7.44, 12.196, 4.529], [13.802, 3.86, 3.864], [5.94, 1.253, 5.781], [6.077, 3.981, 2.147], [11.371, 12.908, 4.072], [9.281, 10.798, 7.742], [0.503, 11.926, 13.317], [2.952, 3.364, 0.439], [0.017, 0.287, 5.475], [13.652, 10.471, 4.464], [5.584, 12.178, 8.07], [1.765, 11.189, 7.087], [9.56, 7.767, 6.393], [10.079, 7.96, 0.494], [12.526, 7.714, 12.545], [4.098, 7.211, 0.825], [12.648, 12.663, 7.514], [1.158, 7.364, 6.281], [6.793, 10.14, 14.37], [0.544, 13.841, 10.352], [11.955, 1.395, 12.831], [12.389, 10.74, 0.847], [7.106, 6.363, 12.981], [8.59, 2.062, 10.81]]}}, "run_times": ["melt and quench on a learned NEP in LAMMPS, and an anneal on PET-MAD-S 1.6, 6 runs (100 atoms): 713 to 1,383 s each on 4 vCPUs (AMD EPYC, Intel Xeon).", "r²SCAN+rVV10 relaxation in VASP, 6 runs (100 atoms): 389 to 2,825 s each on 16 vCPUs (AMD EPYC, Intel Xeon).", "r²SCAN response to a field in VASP, 4 runs (100 atoms): 1,396 to 2,297 s each on 16 vCPUs (AMD EPYC).", "r²SCAN+rVV10 force constants in VASP, 4 runs (100 atoms): 418 to 488 s each on 16 vCPUs (AMD EPYC, Intel Xeon).", "r²SCAN+rVV10 elastic constants in VASP, 6 runs (100 atoms): 781 to 1,011 s each on 16 vCPUs (AMD EPYC, Intel Xeon).", "HSE06 levels in VASP, 4 runs (100 atoms): 139 to 210 s each on 16 vCPUs (AMD EPYC, Intel Xeon).", "r²SCAN optical spectrum in VASP, 4 runs (100 atoms): 366 to 671 s each on 16 vCPUs (AMD EPYC, Intel Xeon)."]}